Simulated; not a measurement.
{"formula": "ZnHf(SO4)3", "space_group": "R3c", "property": "elastic stiffness", "method": {"name": "r²SCAN, from the stresses under small strains with the atoms relaxed, at 0 K", "program": "dft", "known_error": "In our tests of r²SCAN on semiconductors and insulators without moments, the bulk modulus was typically 6% from the measured one (167 crystals), and the shear modulus 4%, mostly too high (57)."}, "notes": ["The values leave out spin–orbit coupling.", "The remaining notes are on the crystal's structure and ground state.", "The gap in r²SCAN is typically 20 to 30% too narrow, by our tests."], "caution": "Some of these results are doubtful; see the notes after them.", "values": {"bulk_modulus_GPa": null, "shear_modulus_GPa": null, "young_modulus_GPa": null, "poisson_ratio": null, "elastically_stable": null, "elastic_constants_GPa": null, "density_g_per_cm3": 3.56}, "structure": {"cell": {"a": 8.683, "c": 22.781}, "sites": [["Zn", "6a", 0, 0, 0.0016], ["Hf", "6a", 0, 0, 0.2086], ["S", "18b", 0.0095, 0.2933, 0.1023], ["O", "18b", 0.0334, 0.2084, 0.7596], ["O", "18b", 0.0443, 0.2155, 0.0513], ["O", "18b", 0.1573, 0.4615, 0.8216], ["O", "18b", 0.1545, 0.47, 0.1139]], "relaxed_in": "r²SCAN", "starting_structure": "a calculated one from the Materials Project"}, "ground_state": {"method": "r²SCAN", "program": "dft", "energy_above_hull_meV_per_atom": 0, "magnetic_order": "none"}, "notes_on_the_results": {"notes": ["A strain of about 1% moves atoms by up to 0.22 Å, too far for the stresses to be taken as linear in it, so there are no reliable elastic constants. The crystal is very soft along that motion, or unstable. Atoms of the site O3, counting that element's sites in the structure's order, move furthest, one of them roughly along [021], under the strain ε₃ = −1%, ε₄ = +1.5% (x along a and y in the plane of a and b).", "A linear fit to the stresses all the same gives, in GPa, C₁₁ = 143, C₁₂ = 73.0, C₁₃ = 56.1, C₃₃ = 46.5, C₄₄ = 28.8, C₁₄ = −12.7 (atoms relaxed under strains of about 1%, x along a and y in the plane of a and b). Hill's mean of those gives a bulk modulus of 61.3 GPa and a shear modulus of 23.3 GPa. These numbers may be far off, and don't count as results."]}, "run_times": {"this_property": ["r²SCAN relaxation in a fixed cell for the elastic constants, 4 runs (34 atoms, 50 k-points): from 53 s (6 steps) to 1.8 min (13 steps) on 16 vCPUs (AMD EPYC), summing to 5.4 min."]}}